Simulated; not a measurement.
{"formula": "GaAl7O12", "space_group": "R-3", "property": "point defect", "of": {"defect": "O vacancy", "site": ["O", "18f", 0.0025, 0.1565, 0.2523]}, "method": {"name": "HSE06 supercell at one k-point, with the atoms relaxed from where r²SCAN left them after a search in PBEsol, and corrected for its size, with r²SCAN's changes of energy in a larger supercell of 160 atoms", "program": "VASP 6.6.1, with our DFT code for the band gap and the permittivities, and pydefect 0.10.1 for the correction", "known_error": "Seven anion vacancies' levels were 0.5 eV from measured ones on average; those tests had no larger supercell and no relaxation in the hybrid."}, "notes": ["An element's sites are numbered in the order in which the structure lists them.", "The remaining notes are on the crystal's structure and ground state.", "The gap in r²SCAN is typically 20 to 30% too narrow, by our tests."], "caution": "Some of these results are doubtful; see the notes after them.", "structure": {"cell": {"a": 9.575, "c": 13.056}, "sites": [["Ga", "6c", 0, 0, 0.1435], ["Al", "6c", 0, 0, 0.3511], ["Al", "18f", 0.0017, 0.5011, 0.1475], ["Al", "18f", 0.0024, 0.5004, 0.3514], ["O", "18f", 0.0005, 0.347, 0.7513], ["O", "18f", 0.0025, 0.1565, 0.2523], ["O", "18f", 0.0138, 0.179, 0.5833], ["O", "18f", 0.0139, 0.8276, 0.0815]], "relaxed_in": "r²SCAN", "starting_structure": "an ordered model of a disordered alloy, made by putting other elements into a structure from the Materials Project or the Crystallography Open Database and relaxing it with the learned potential PET-OMat"}, "values": {"host_band_gap_eV": 7.45, "stable_charges": [2, 1, 0, -2], "further_charges_may_be_stable": true, "transition_levels": [{"charges": "+2/+1", "above_valence_band_eV": 3.45, "below_conduction_band_eV": 4.01}, {"charges": "+1/0", "above_valence_band_eV": 3.92, "below_conduction_band_eV": 3.53}, {"charges": "0/-2", "above_valence_band_eV": 7.16, "below_conduction_band_eV": 0.29}], "capture_of_a_carrier": {"charge_before": 0, "captures": "hole", "zero_phonon_line_eV": 3.92, "relaxation_energy_eV": 1.53, "mean_phonon_energy_meV": 68, "huang_rhys_factor": 22.4, "classical_barrier_to_nonradiative_capture_eV": 0.93, "emission_peak_if_radiative_eV": 2.38, "emission_width_at_300_K_eV": 0.82}}, "ground_state": {"method": "r²SCAN", "program": "our DFT code", "energy_above_hull_meV_per_atom": 8, "magnetic_order": "none"}, "notes_on_the_results": {"notes": ["Charges from +2 to −2 were calculated, in a supercell of 80 atoms whose images lie 9.6 Å apart. There, at one mean-value k-point, away from Γ, VASP relaxed 23 defect structures with PBEsol, and then, with r²SCAN, the best at each charge that the defect held. A relaxation stops, often at its first step in the second functional, once it is predicted to gain under 4 meV more in the first or 8 meV in the second, and that gain is counted. One that runs out of steps may have up to 50 meV left. The size correction (after Kumagai and Oba) uses a static permittivity of 9.6 to 12.0 by axis. Each of three sites of O had its own search through the charges. The numbers here are for the site O2, on which the defect costs least in r²SCAN, to within 0.1 eV, in mid-gap. Of the four sites that O has, only three were calculated.", "VASP then relaxed the perfect cell and five of the defect's structures in HSE06, on the same lattice. The perfect cell's atoms moved by up to 0.01 Å, which gained 0.01 eV, and the defect's structures were given the same moves beforehand. The valence-band top is the perfect cell's highest level, moved by r²SCAN's step from its k-point to the true top. The gap of 7.45 eV is HSE06's by our DFT code on r²SCAN's structure, plus the 0.05 eV by which relaxing widened it at the cell's k-point.", "With r²SCAN, VASP also relaxed the states that are stable or nearly so in a larger supercell, of 160 atoms whose images lie 11.9 Å apart, and corrected them likewise. That changed their energies by 0.00 eV at +2, −0.03 eV at +1, −0.04 eV at 0, −0.02 eV at −1 and −0.08 eV at −2. HSE06 wasn't run in that cell, and its energies at those charges are given the same changes.", "As the Fermi level rises through the gap, the defect's charge seems to go from +2 to +1, then 0, then −2. (+2/+1) lies 3.45 eV above the valence-band top and 4.01 eV below the conduction-band bottom. (+1/0) lies 3.92 eV above the valence-band top and 3.53 eV below the conduction-band bottom. (0/−2) lies 7.16 eV above the valence-band top and 0.29 eV below the conduction-band bottom. It takes more than one electron at once, but there the charge −1 lies 0.01 eV higher, so near that a negative U isn't shown.", "Counting from the valence-band top, the study from r²SCAN's energies, in HSE06's gap of 7.40 eV on r²SCAN's structure, has (+2/+1) at 3.44 eV; (+1/0) at 4.00 eV; (0/−1) at 7.19 eV; (−1/−2) at 7.28 eV.", "At a charge of +2, its 3 nearest Al (at first 1.85 to 1.97 Å away) move about 0.25 Å outwards, and its nearest Ga (at first 2.05 Å away) moves about 0.15 Å outwards. At a charge of +1, with one unpaired electron and 67% of the atoms' spin on one Ga, two Al and five O, its 3 nearest Al (at first 1.85 to 1.97 Å away) move about 0.1 Å outwards, and its nearest Ga (at first 2.05 Å away) moves about 0.05 Å outwards. At a charge of 0, its 3 nearest Al (at first 1.85 to 1.97 Å away) move by under 0.05 Å on average, and its nearest Ga (at first 2.05 Å away) moves about 0.15 Å inwards. At a charge of −2, its 3 nearest Al (at first 1.85 to 1.97 Å away) move by 0.1 to 0.4 Å inwards, and its nearest Ga (at first 2.05 Å away) moves about 0.05 Å outwards.", "The defect's own relaxation in HSE06 gained 0.01 eV at +2, 0.01 eV at +1, 0.01 eV at 0, 0.02 eV at −1 and 0.02 eV at −2.", "At a charge of 0 the defect can capture a hole from the valence-band top, which frees 3.92 eV. The atoms then move, by 2.2 amu^½ Å in mass-weighted distance, and give 1.53 eV to phonons, so the emission peaks at 2.38 eV. Of that relaxation, 0.48 eV is the correction for the cell's size, mostly for the ions' polarisation beyond it. The motion and its forces are only those within the cell. By the forces that set off that motion, the phonons' mean energy is 68 meV, and so the Huang–Rhys factor is 22. That makes the band 0.76 eV wide at half its height in the cold, and 0.82 eV at 300 K. The two states' parabolas cross 0.93 eV up, which is the classical barrier to capture without light. Any error in HSE06's gap passes into these energies. Stiff modes rule the phonons' mean energy, so the Huang–Rhys factor is a lower bound. In our one test, HSE06 put the emission of C in GaN 0.6 eV too low.", "That near the conduction-band bottom, and at so high a charge, (0/−2) may not lie in the gap at all, given the error of the correction for the cell's size.", "The levels on the other sites are only for information, and are from r²SCAN's energies in the first supercell, counted from HSE06's valence-band top. On O1 it costs 0.15 eV more in mid-gap, and has (+2/+1) at 3.61 eV; (+1/0) at 4.26 eV. On O3 it costs 0.12 eV more in mid-gap, and has (+2/+1) at 3.55 eV; (+1/0) at 4.21 eV.", "The study in r²SCAN has these doubts, which the hybrid hasn't tested. A separate search, for the crystal's neutral vacancies, which our DFT code relaxed from a learned potential's guesses, found this defect lower without the larger supercell, with a formation energy at the valence-band top of 2.75 eV at a charge of 0, though perhaps on another site. So a stable charge or a level may be missing or wrong here.", "In the study in r²SCAN, the last electron at a charge of −2 is bound hardly more deeply, if at all, than one that traps itself in the perfect crystal, which gains 0.56 eV with its self-interaction avoided. So it may belong or pass to the host, and that charge may not be stable. HSE06 often makes so wide a gap too narrow, by a few tenths of an eV or, in the widest, by over 2 eV, so levels may lie further from one edge or both than is given, and one just inside the true gap may be missed."]}, "run_times": {"this_property": ["Our DFT code, r²SCAN single point (40 atoms, 32 k-points): 21 s on 4 vCPUs (AMD EPYC 7R32).", "Our DFT code, HSE06 single point with band energies (40 atoms, 3×3×3 k-mesh, bands at 4 k-points): 71 s on 16 vCPUs (AMD EPYC 9R45).", "Our DFT code, r²SCAN single point with band energies (40 atoms, 54 k-points, bands at 4 k-points): 31 s on 4 vCPUs (AMD EPYC 7R43).", "Our DFT code, r²SCAN DFPT Γ-point phonons, permittivity and Born charges with their ground state (40 atoms, 32 k-points, further k-points of its own for the field's response): 69 s on 16 vCPUs (AMD EPYC).", "pydefect, finite-size charge corrections, 35 runs: 2 to 4 s each on 4 vCPUs (AMD EPYC), summing to 87 s.", "Its runs, timed or not, include those on the perfect crystal, and the semilocal search for the defect's structures."]}}